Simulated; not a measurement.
{"fragment": "WOF2", "formula": "WOF2", "covered_by": "O*, 16 in the cell, or 12.9 a nm²", "face": "tetragonal WSi₂(112)", "about": "Part of a network of reactions for the thermal atomic layer deposition of WSi2 on itself. The slab was cut from the crystal at rev-vdW-DF2's lattice (a = 3.226, c = 7.858 Å), and is 8.4 Å thick, with its lowest 57% of atoms held and Si outermost. In rev-vdW-DF2 it had the lowest surface energy of 19 endings of 9 low-index faces that aren't polar, each in its smallest cell, at chemical potentials midway between those of the film's equilibria with its two neighbouring solids. In rev-vdW-DF2's tests of this slab with Cl, CO and an adatom, a finer k-mesh than the energies' moved an energy of adsorption by up to 0.005 eV (0.3%), a wider cell (where the site was the same) by 0.04 eV (2.4%), and more held layers by 0.09 eV (5.5%), where the percentages are of those energies' mean size. Its outer atoms shift off their symmetric places, in patterns that lie within 0.02 eV a cell of one another. The film is taken to be this form of the crystal, though it may grow in another, or be amorphous.", "method": "Plane-wave PAW DFT in our DFT code. rev-vdW-DF2 made the structures and vibrations, from starts that learned potentials proposed, and r²SCAN+rVV10, optB88-vdW and RPBE are single points on those structures. optB88-vdW is close kin to rev-vdW-DF2, so their agreement shows little. RPBE has no dispersion, so it binds large fragments too weakly, to the slab and to each other. A star marks what is adsorbed. Energies are electronic, with no zero-point energy unless they say so. PET-MAD ran with D3 dispersion. The slab is W24Si60, with its lowest 48 atoms held, in a cell of 1.24 nm² by 25 Å, with a dipole correction. Its k-mesh is 2×2 shifted for structures and 3×3 for energies, which are extrapolated from a Gaussian smearing of 0.2 eV. Each energy had a search for lower electronic states. rev-vdW-DF2's also tested for a magnet, and the other methods have spin only where it found one. In a bond or a structure the slab's atoms are marked (s) and the layer's (l), and z is from the slab's highest atom under the layer alone. Atoms count as bonded within 1.22 times the sum of their covalent radii plus 0.1 Å, and hollows of different stacking aren't told apart. The layer's copies are spectators, and whatever the equation names is added to them. Every structure has that same count, which stay whole on the slab but are arranged anew, and its energy is taken against the layer alone, as its own search arranged it, which needn't be the lowest way. What is added can squeeze the spectators into the rest of a small cell, which can cost more than on a wide face at this coverage. Only a metal atom that is added, bare or in a complex, may bond to spectators, and not if one of its ligands is their like. Any other bond to one counts as another species, and so as another step. Whether such a layer would form, or last at a process's temperature, isn't tested here.", "the_layer_alone_in_rev-vdW-DF2": {"copies_by_their_bonds": {"O to 2 Si": 12, "O to 2 Si and 1 W": 3, "O to 1 Si and 1 W": 1}, "copies_under_a_slab_atom": 3, "it_rebuilds_the_face": "It moves atoms of the slab by up to about 1.7 Å."}, "known_errors": ["Against 9 binding energies of H, O and small molecules on Ru, Rh and Ir, derived from measurements, the mean absolute error was 0.33 eV (29% of the mean size) in rev-vdW-DF2, 0.49 (43%) in r²SCAN+rVV10, 0.33 (29%) in optB88-vdW and 0.29 (25%) in RPBE. In rev-vdW-DF2, all of them were too strong. RPBE's error is mostly that of NH₃ and two alkanes, which it binds too weakly or not at all. In rev-vdW-DF2, 7 differences between them of over 0.2 eV (0.61 on average) were 25% off, and 100% had the right sign. So rev-vdW-DF2 missed our pass mark (0.2 eV and 25%, with differences under 50% off and 85% right in sign). Trends between faces are barely tested. No measured case had a halogen, a precursor or a large ligand, or was on Mo or a compound.", "In all 26 whole reactions that were checked against tabulated enthalpies (of metal halides, carbonyls and RuO₄), all four methods put the way from the gaseous precursor to the film too far uphill, by a mean 1.6 to 1.9 eV a molecule (47% to 57% of the mean size). Their spread doesn't show this error, and how it's shared among the steps is unknown.", "That check is of clean faces. Among spectators only two values were checked, water's binding among O on Ru and CO's barrier to burning among O on Rh (with 0.44 of a layer, against the measured 0.5), and the mean absolute error was 0.18 eV (20% of the mean size) in rev-vdW-DF2, 0.33 (37%) in r²SCAN+rVV10, 0.18 (21%) in optB88-vdW and 0.27 (30%) in RPBE. These are too few for a pass.", "A lower arrangement may exist. A fragment that is no step's reactant has seldom had such a start.", "Of 161 random states and tops on covered faces, a search twice as long from another seed found one lower by over 0.1 eV for 29 (18%), by 1.12 eV at most, and only a higher one for 25. It found one for 1 of the 2 that had none.", "In 14 random cases with no spin in the narrower cells, VASP's r²SCAN+rVV10 gave the saddles' heights over their two ends within 0.008 eV of this program's on average (1.0% of their mean size), and 0.04 eV at worst."], "search": "The learned potential PET-MAD relaxed 124 starts, and then 96 changes to the lowest. Some were set aside, as it bonded to a spectator (58 starts); one of the slab's atoms left its site (13 starts); it broke up (10 starts); two spectators came within bonding distance (4 starts). Another learned potential relaxed the lowest again. DFT relaxed 3 of the proposed structures.", "outcome": "No minimum was found in which it and the layer both stay whole, with no bond between them that would count as another species. In rev-vdW-DF2 the lowest of the starts that broke gave WOF* + F*.", "run_times": ["a search for a fragment's layers with the learned potential PET-MAD (113 atoms): 4,256 s on 16 vCPUs (AMD EPYC).", "anneals by molecular dynamics, and relaxations with a learned potential, and not DFT (100 atoms): 118 s on one shared H100.", "relaxations with a learned potential, and not DFT, 2 runs (100 to 104 atoms): 2 s each on one shared H100.", "rev-vdW-DF2 relaxation of a slab in our DFT code, 5 runs (100 to 104 atoms): 112 to 482 s each on 16 vCPUs (AMD EPYC, Intel Xeon).", "rev-vdW-DF2 single point on a slab in our DFT code, with a search for lower electronic states, 2 runs (100 atoms): 46 to 299 s each on 16 vCPUs (AMD EPYC, Intel Xeon).", "a search for a fragment's poses with the learned potential PET-MAD (88 atoms): 706 s on 16 vCPUs (AMD EPYC).", "a search for a fragment's poses among spectators with the learned potential PET-MAD (104 atoms): 1,231 s on 16 vCPUs (AMD EPYC).", "r²SCAN+rVV10 single point on a slab in our DFT code, with a search for lower electronic states (100 atoms): 146 s on 16 vCPUs (AMD EPYC).", "optB88-vdW single point on a slab in our DFT code, with a search for lower electronic states (100 atoms): 60 s on 16 vCPUs (AMD EPYC).", "RPBE single point on a slab in our DFT code, with a search for lower electronic states (100 atoms): 41 s on 16 vCPUs (AMD EPYC)."]}